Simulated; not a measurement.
{"formula": "Mg2Au4Sn", "space_group": "C2/m", "property": "Mössbauer parameters", "of": {"nucleus": "197Au"}, "method": {"name": "r²SCAN", "program": "dft", "known_error": "Those of linear gold(I) were 11 to 38% too small, and those of square-planar gold(III) up to 1.9 mm/s off, most of all where the measured one is near zero."}, "notes": ["Spin–orbit coupling is left out, which can move the gradients at and beside Au and Sn. In our tests it moved some heavy elements' by next to nothing, and Bi's in Bi₂Se₃ by over half.", "The line was fitted to shifts from −1.47 to +2.45 mm/s, so one outside that range may be further off."], "caution": "Some of these results are doubtful; see the notes after them.", "structure": {"cell": {"a": 8.51, "b": 4.499, "c": 14.11, "beta": 106.7}, "sites": [["Mg", "4i", 0.2902, 0, 0.4261], ["Mg", "4i", 0.4356, 0, 0.13], ["Au", "2a", 0, 0, 0], ["Au", "2c", 0, 0, 0.5], ["Au", "4i", 0.1553, 0, 0.2102], ["Au", "4i", 0.2785, 0, 0.9277], ["Au", "4i", 0.4106, 0, 0.6309], ["Sn", "4i", 0.1281, 0, 0.7151]], "relaxed_in": "r²SCAN", "starting_structure": "a calculated one from the Alexandria database"}, "values": {"sites": {"Au1": {"isomer_shift_mm_per_s": null, "quadrupole_splitting_mm_per_s": 0.43, "Vzz_1e21_V_per_m2": 3.86, "asymmetry": 0.55, "Vzz_axis": "along b"}, "Au2": {"isomer_shift_mm_per_s": null, "quadrupole_splitting_mm_per_s": 0.71, "Vzz_1e21_V_per_m2": 6.55, "asymmetry": 0.42, "Vzz_axis": "at 53° to its shortest bond (to Mg)"}, "Au3": {"isomer_shift_mm_per_s": null, "quadrupole_splitting_mm_per_s": -0.75, "Vzz_1e21_V_per_m2": -6.58, "asymmetry": 0.67, "Vzz_axis": "towards a neighbouring Mg"}, "Au4": {"isomer_shift_mm_per_s": null, "quadrupole_splitting_mm_per_s": 0.95, "Vzz_1e21_V_per_m2": 8.88, "asymmetry": 0.22, "Vzz_axis": "at 12° to its shortest bond (to Mg)"}, "Au5": {"isomer_shift_mm_per_s": null, "quadrupole_splitting_mm_per_s": 0.47, "Vzz_1e21_V_per_m2": 4.33, "asymmetry": 0.39, "Vzz_axis": "at 46° to its shortest bond (to Mg)"}}}, "ground_state": {"method": "r²SCAN", "program": "dft", "energy_above_hull_meV_per_atom": 75, "magnetic_order": "none"}, "notes_on_the_results": {"notes": ["The parameters are for atoms at rest. Velocities are for the γ ray of 77.3 keV. The splitting has the sign of eQVzz, for the ground level's tabulated quadrupole moment Q of +547 mb (Stone, IAEA, INDC(NDS)-0833, 2021). A site's number counts its element's sites in the structure's order.", "At Au1 the isomer shift comes out as +0.64 mm/s.", "At Au1, a coarser mesh of k-points changes the quadrupole splitting by 0.06 mm/s.", "At Au2 the isomer shift comes out as +3.02 mm/s.", "At Au3 the isomer shift comes out as +2.97 mm/s.", "At Au4 the isomer shift comes out as +2.24 mm/s.", "At Au5 the isomer shift comes out as +4.00 mm/s.", "At Au5, a coarser mesh of k-points changes the quadrupole splitting by 0.06 mm/s.", "By Löwdin's projections in the DFT code, Au2's d orbitals hold 9.78 electrons, and dxy + dx²−y² − (dxz + dyz)/2 − dz² is −0.01, with z along the axis of Vzz; Au3's d orbitals hold 9.76 electrons, and dxy + dx²−y² − (dxz + dyz)/2 − dz² is −0.02, with z along the axis of Vzz; Au4's d orbitals hold 9.80 electrons, and dxy + dx²−y² − (dxz + dyz)/2 − dz² is +0.02, with z along the axis of Vzz. These counts move charge from anions to cations, so they compare only between sites with like neighbours, and to about 0.03 electron. A positive imbalance makes Vzz more positive, but uneven p orbitals, which aren't counted, often outweigh it.", "The isomer shift is against a source in Pt, from the density at the nucleus by a straight line that is fitted to the measured shifts of 12 sites. It misses those by nearly a fifth of their range, so the shift isn't given as a value."]}, "run_times": {"this_property": ["r²SCAN single point with electric field gradients (14 atoms, 784 k-points): 57 s on 16 vCPUs (Intel Xeon).", "r²SCAN single point with electric field gradients on a coarser k-mesh as a check (14 atoms, 363 k-points): 70 s on 4 vCPUs (Intel Xeon).", "r²SCAN single point (14 atoms, 363 k-points): 53 s on 16 vCPUs (Intel Xeon).", "Together these used 34 vCPU-minutes."]}}